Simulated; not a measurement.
{"formula": "LiTcF5", "space_group": "C2/c", "property": "refractive index and optical absorption", "method": {"name": "r²SCAN by independent particles, moved to HSE06's gap, without excitons, local fields, phonons or spin–orbit coupling", "program": "dft", "known_error": "We have no test on magnets, and in our tests on 54 other crystals with direct gaps over 1.2 eV, it missed the refractive index measured below the gap by 3% on average."}, "notes": ["In a magnet one shift for all transitions is crude, and those within an ion's own shell, which colour many such crystals, are missing.", "The onsets share the error of HSE06's gap. In our one test on a magnet of a 4d or 5d metal HSE06's gap was about 2 eV wider than the measured one, and in 44 magnetic insulators of 3d metals it missed by 0.7 eV on average.", "Coordinates of k are in the reciprocal axes of the conventional cell.", "The remaining notes are on the crystal's structure and ground state.", "r²SCAN can choose the wrong magnetic order, or give one to a crystal that really has none."], "caution": "Some of these results are doubtful; see the notes after them.", "structure": {"cell": {"a": 8.094, "b": 7.029, "c": 7.651, "beta": 118.65}, "sites": [["Li", "4e", 0, 0.4291, 0.25], ["Tc", "4a", 0, 0, 0], ["F", "4e", 0, 0.9214, 0.25], ["F", "8f", 0.0394, 0.2604, 0.4555], ["F", "8f", 0.2338, 0.4559, 0.8533]], "relaxed_in": "r²SCAN", "starting_structure": "a calculated one from the Alexandria database"}, "values": {"refractive_index_at_long_wavelengths": 1.56, "electronic_permittivity": 2.43, "refractive_index_at_589_nm": 1.58, "refractive_index_at_589_nm_by_polarisation": {"at 9° from c": 1.57, "along b": 1.58, "nearly perpendicular to the bc plane": 1.58}, "birefringence_at_long_wavelengths": 0.021, "birefringence_at_589_nm": 0.014, "abbe_number": 37, "onset_of_direct_absorption_at_1_per_μm_eV": 4.43, "onset_above_band_gap_eV": 0.8, "onset_of_direct_absorption_at_10_per_μm_eV": 4.49, "direct_absorption_at_589_nm_per_μm": 0, "efficiency_of_an_ideal_solar_cell_0.5_μm_thick_by_direct_absorption_percent": 0.0}, "ground_state": {"method": "r²SCAN", "program": "dft", "energy_above_hull_meV_per_atom": 19, "magnetic_order": "antiferromagnetic"}, "notes_on_the_results": {"notes": ["Every transition is moved up by 1.60 eV, which makes the least direct gap 3.67 eV, as in HSE06. The band gap in HSE06 is 3.63 eV, and without phonons nothing is absorbed between the two.", "The transition across r²SCAN's least direct gap, at the zone-boundary point k = (1, 0, 0), is forbidden or nearly so: its Kane energy 2|p|²/m is under 0.01 eV. No transition at that point up to 3.0 eV higher has a mean Kane energy of 1 eV.", "Direct absorption that is under 1 per μm, but can still matter in a thick piece, begins at the least direct gap of 3.67 eV.", "Some polarisation reaches 1 per μm at 4.42 eV, but from 5.59 to 6.46 eV none does, and only at 6.66 eV do they all. The first polarisation lies at 8° from c and the last nearly perpendicular to the bc plane, 77° apart. In between, the strongest absorption falls back to 0.00 per μm, at 5.76 eV.", "Up to 11 eV, the mean ε₂, smoothed by 0.1 eV, has peaks of 1.1 at 4.6 eV, 0.27 at 5.2 eV, 3.2 at 7.7 eV and 4.6 at 10.5 eV.", "A weaker band lies below the main absorption, and the onset at 1 per μm may be either's.", "The remaining notes are on the crystal's structure and ground state.", "Without a U, the gap in r²SCAN of a compound with moments on an open d shell can be several times too narrow."]}, "run_times": {"this_property": ["HSE06 single point with band energies (14 atoms, 36 k-points, bands at 6 k-points, spin-polarised): 52 s on 16 vCPUs (Intel Xeon).", "r²SCAN single point with independent-particle optics (14 atoms, 243 k-points, 105 bands, k·p interpolation between the k-points, spin-polarised): 2.1 min on 16 vCPUs (Intel Xeon).", "r²SCAN single point with independent-particle optics (14 atoms, 243 k-points, 1 k-point for the optics, 31 empty bands, spin-polarised): 31 s on 16 vCPUs (AMD EPYC).", "Together these used 55 vCPU-minutes."]}}